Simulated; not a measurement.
{"formula": "LiYF4", "space_group": "I4_1/a", "property": "dielectric response", "method": {"name": "r²SCAN perturbation theory, at 0 K", "program": "dft", "known_error": "In our tests against measurements, in r²SCAN, electronic permittivities of main-group and closed-shell compounds were typically 4% too high (65 crystals), and static ones under 20 were 4% off (85, mostly measured at room temperature)."}, "notes": ["The indices and the reflectance, at normal incidence, hold well below the gap and above the vibrations, and the polarisability is by Clausius and Mossotti's relation. A single permittivity is a mean over directions, and the single index and the reflectance follow from the mean electronic permittivity. The principal indices are listed lowest first, and the birefringence is their spread.", "Tensors have x along a and y in the plane of a and b, and a Born tensor is that of the atom at its site's listed position, with a row for each direction of the field.", "The listed frequencies are harmonic, at Γ and transverse, with each degenerate set given once. Stability away from Γ wasn't calculated.", "The remaining notes are on the crystal's structure and ground state.", "The gap of a halide in r²SCAN is typically 25 to 35% too narrow, by our tests."], "caution": "The crystal's structure or ground state is in some doubt; see the notes after the results.", "structure": {"origin_choice": 2, "cell": {"a": 5.158, "c": 10.73}, "sites": [["Li", "4a", 0, 0.25, 0.125], ["Y", "4b", 0, 0.25, 0.625], ["F", "16f", 0.1638, 0.0305, 0.794]], "relaxed_in": "r²SCAN", "starting_structure": "a measured one from the Crystallography Open Database"}, "values": {"static_permittivity": 7.73, "electronic_permittivity": 2.24, "ionic_permittivity": 5.49, "refractive_index": 1.5, "principal_refractive_indices": [1.488, 1.488, 1.518], "birefringence": 0.03, "reflectance_below_the_gap": 0.04, "electronic_polarisability_Å3_per_formula_unit": 5.0, "static_permittivity_tensor": [[7.69, 0, 0], [0, 7.69, 0], [0, 0, 7.81]], "electronic_permittivity_tensor": [[2.22, 0, 0], [0, 2.22, 0], [0, 0, 2.3]], "born_charges_e": [{"site": "Li", "mean": 1.1, "tensor": [[1.15, 0.01, 0], [-0.01, 1.15, 0], [0, 0, 0.98]]}, {"site": "Y", "mean": 3.55, "tensor": [[3.4, -0.02, 0], [0.02, 3.4, 0], [0, 0, 3.86]]}, {"site": "F", "mean": -1.16, "tensor": [[-1.25, -0.14, -0.36], [-0.14, -1.03, 0.14], [-0.33, 0.11, -1.21]]}], "infrared_active_frequencies_cm-1": [142, 201, 253, 293, 327, 364, 370, 450], "permittivity_that_each_adds": [1.73, 0.7, 0.47, 0.61, 0.72, 0.67, 0.0, 0.59], "other_optical_frequencies_cm-1": [151, 151, 176, 198, 237, 243, 262, 323, 329, 358, 371, 377, 429, 436, 448, 473], "highest_polar_longitudinal_frequency_cm-1": 587}, "measured": ["Measured: highest zone-centre phonon 447 cm⁻¹ (Raman).", "Measured: refractive index 1.477 (single crystal, at 633 nm).", "Measured: refractive index 1.46 (tetragonal, single crystal, average index).", "Measured: refractive index 1.448 (at 1053 nm)."], "ground_state": {"method": "r²SCAN", "program": "dft", "energy_above_hull_meV_per_atom": 0, "magnetic_order": "none"}, "notes_on_the_results": {"notes": ["Of the 5.49 that the ions add to the mean permittivity, 1.73 comes from the vibration at 142 cm⁻¹ (kinetic energy 89% F), 0.72 from that at 327 cm⁻¹ (77% F and 22% Y) and 0.70 from that at 201 cm⁻¹ (83% F and 11% Li). The polar vibrations' mean frequency, weighted by what each adds and taken over inverse squares, is 203 cm⁻¹.", "The lowest optical vibration's kinetic energy is 89% F, and the highest one's 67% Li and 33% F.", "The structure's symmetry forbids piezoelectricity.", "The remaining notes are on the crystal's structure and ground state.", "Learned potentials relaxed some other structures of this formula and put them higher, and DFT didn't calculate them, so one may still be lower."]}, "run_times": {"this_property": ["r²SCAN DFPT Γ-point phonons, permittivity and Born charges with their ground state (12 atoms, 75 k-points, further k-points of its own for the field's response): 15 s on 16 vCPUs (AMD EPYC)."]}}